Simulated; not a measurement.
{"formula": "VPd3Pt2", "space_group": "Cmmm", "property": "magnetic ground state among collinear orders", "method": {"name": "r²SCAN", "program": "dft", "known_error": "On metals of V to Ni other than oxides and halides in our tests, it told rightly whether a magnet has a net moment or is an antiferromagnet in 82 of 96, made strong magnets' net moments 14% too large on average, and gave moments to 13 of 22 that have no magnetic order. Its competing phases and elements may have used any of our builds. Put on one zero, their energies agreed within 0.13 meV per atom in nine of ten, but about one magnetic run in fifty ended in another state."}, "notes": ["The moments are spins alone, and a site's is that within a sphere whose radius is about 0.4 of its atom's shortest bond.", "A label such as Pd1 counts that element's sites, in the structure's order.", "The values with spin–orbit coupling rest on a further run, with no atom moved and the spins started along c. All the others leave it out.", "The polarisation is averaged over about 0.1 eV.", "Moments that are too large can reverse the polarisation's sign, as they do in iron.", "In our tests r²SCAN made most magnetic metals' net moments too large, a few by over half. A weak moment can be several times too large, and even a large one may not be real."], "caution": "Some of these results are doubtful; see the notes after them.", "structure": {"cell": {"a": 3.848, "b": 11.725, "c": 3.926}, "sites": [["V", "2a", 0, 0, 0], ["Pd", "2c", 0.5, 0, 0.5], ["Pd", "4j", 0, 0.1653, 0.5], ["Pt", "4i", 0, 0.3415, 0]], "relaxed_in": "r²SCAN", "starting_structure": "a calculated one from the Alexandria database"}, "values": {"magnetic_order": "ferromagnetic", "kind_of_order_is_decided_in_this_method": true, "net_moment_μB_per_formula_unit": 1.39, "magnetisation_T": 0.18, "site_moments_μB": {"V": 1.51, "Pd1": -0.06, "Pd2": -0.06, "Pt": -0.07}, "spin_polarisation_at_fermi_level_percent": 49, "with_spin_orbit": {"sizes_of_spin_moments_μB": {"V": 1.47}, "net_spin_moment_μB_per_formula_unit": 1.35}, "without_it_on_the_same_k_points": {"sizes_of_spin_moments_μB": {"V": 1.47}, "net_spin_moment_μB_per_formula_unit": 1.37}, "list_of_orders": [{"order": "parallel spins", "energy_meV_per_magnetic_atom": 0}, {"order": "spins opposed in all of the V–V pairs at 3.85 Å, all at 3.93 Å and half at 6.17 Å", "energy_meV_per_magnetic_atom": 11.3}, {"order": "spins opposed in none of the V–V pairs at 3.85 Å, all at 3.93 Å and all at 6.17 Å", "energy_meV_per_magnetic_atom": 15.7}, {"order": "spins opposed in none of the V–V pairs at 3.85 Å, none at 3.93 Å and half at 6.17 Å", "energy_meV_per_magnetic_atom": 16.7}]}, "ground_state": {"method": "r²SCAN", "program": "dft", "energy_above_hull_meV_per_atom": 27}, "notes_on_the_results": {"notes": ["By their coarse meshes of k-points, the list's energies can be several meV off.", "This is the lowest state found from eight collinear starts. The list's distances and energies, per V, are from rougher runs with fewer k-points, on the structure relaxed from parallel spins. With the two compared states relaxed and with the full k-points, the best other state lies 8.5 meV per V higher. The list leaves out further states, from +28 up."]}}